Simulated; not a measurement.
{"step": "CH3C(O)O* → CH3CO* + O*", "face": "Cu(111)", "about": "Part of a network of reactions for the thermal atomic layer deposition of Cu on itself. The slab was cut from the crystal at rev-vdW-DF2's lattice (a = 3.608 Å), and is 6.2 Å thick, with its lowest 50% of atoms held. In rev-vdW-DF2's tests of this slab with Cl, CO and an adatom, a finer k-mesh than the energies' moved an energy of adsorption by up to 0.02 eV (1.4%), a wider cell (where the site was the same) by 0.03 eV (2.2%), and more held layers by 0.04 eV (3.0%), where the percentages are of those energies' mean size.", "method": "Plane-wave PAW DFT in our DFT code. rev-vdW-DF2 made the structures and vibrations, from starts that learned potentials proposed, and r²SCAN+rVV10, optB88-vdW and RPBE are single points on those structures. optB88-vdW is close kin to rev-vdW-DF2, so their agreement shows little, and RPBE has no dispersion, so it binds large fragments too weakly. A star marks what is adsorbed. Each fragment is alone in its cell on a clean face, where a film that grows is crowded and rough. Energies are electronic, with no zero-point energy unless they say so. The slab is Cu64, with its lowest 32 atoms held, in a cell of 0.90 nm² by 25 Å, with a dipole correction. Its k-mesh is 2×2 shifted for structures and 4×4 shifted for energies, which are extrapolated from a Gaussian smearing of 0.2 eV. Each energy had a search for lower electronic states. rev-vdW-DF2's also tested for a magnet, and the other methods have spin only where it found one. Wavenumbers are with the slab held still, so by the reduced mass the stretch of a bond to one of its atoms is too low, by up to about half where that atom is much the lighter. Reactants and products are each at their lowest found, and apart, from runs that aren't among those timed here. Atoms count as bonded within 1.22 times the sum of their covalent radii plus 0.1 Å, and hollows of different stacking aren't told apart.", "search": "The learned potential PET-MAD began 18 scans and 40 guesses with the bonds half made, and refined the lowest, which it also tried at 24 other places. Another learned potential climbed from 32 copies of the lowest tops. DFT tried 2 of the lowest paths, and a lower one may exist. Moves between sites and conformers are taken to be faster than the step. One calculator jumped between all these structures, which is the likely cause of any warning on its trajectory's energy.", "known_errors": ["Against 15 barriers of small molecules on Ru, Rh, Ir and NiAl, derived from measurements (three are those of functionals that match molecular beams, one of them RPBE), the mean absolute error was 0.41 eV (46% of the mean size) in rev-vdW-DF2, 0.50 (55%) in r²SCAN+rVV10, 0.35 (39%) in optB88-vdW and 0.16 (18%) in RPBE. On average rev-vdW-DF2 put the 7 from the gas 0.56 eV (77%) too low, the 5 splittings on the surface 0.29 eV (31%) too low and the 3 recombinations 0.28 eV (22%) too high. In rev-vdW-DF2, 29 differences between them of over 0.2 eV (0.87 on average) were 58% off, and 86% had the right sign. So rev-vdW-DF2 missed our pass mark (0.2 eV and 25%, with differences under 50% off and 85% right in sign). RPBE met it. Trends between faces are barely tested. No measured case had a halogen, a precursor or a large ligand, or was on Mo or a silicide.", "A random 162 steps were searched again on PET-MAD alone, about three times as hard and from another seed. In rev-vdW-DF2 its top was over 0.1 eV lower (about 14% of a typical barrier) in 24, and that much higher in 11. Only 10 of the lower ones were converged saddles that lead to the products, and those were at most 0.5 eV lower.", "As a test of the program alone, VASP made r²SCAN+rVV10 single points on the same structures for 1099 steps of smaller fragments without spin. Its barriers differed from our DFT code's by a mean 0.004 eV (0.6% of their mean size), and by at most 0.03."], "outcome": "The top is a saddle that was converged on DFT's forces, with a negative curvature along its mode. DFT relaxations from its two sides gave the structures before and after it. Those could stop at 0.05 eV/Å, so either may be a shelf and no true minimum.", "top_above_the_reactants_eV": {"rev-vdW-DF2": 1.81, "r²SCAN+rVV10": 1.77, "optB88-vdW": 1.82, "RPBE": 2.15, "range": "0.38 eV, 20% of their mean size (0.05 eV without RPBE)"}, "reaction_energy_eV": {"rev-vdW-DF2": 1.58, "r²SCAN+rVV10": 1.48, "optB88-vdW": 1.59, "RPBE": 1.85, "range": "0.37 eV, 23% of their mean size (0.11 eV without RPBE)", "signs": "agree"}, "rates": {"about": "By transition-state theory, at kT/h over the highest in free energy of the top and the two sides, with no tunnelling, diffusion or count of equivalent paths. Where two fragments meet, a constant is per site, and is to be multiplied by both coverages. The adsorbate's atoms vibrate harmonically on a rigid slab, with imaginary modes and those under 50 cm⁻¹ raised to that, which understates the entropy of what is loosely bound.", "°C": [200, 300, 400], "forward": {"rev-vdW-DF2_zero_point_change_to_the_top_eV": -0.08, "rev-vdW-DF2_prefactor_over_the_top_at_300_°C_per_s": "7.0e+11", "log10_rate_constant_per_s": {"rev-vdW-DF2": [-6.6, -3.3, -1.0], "r²SCAN+rVV10": [-6.2, -3.0, -0.7], "optB88-vdW": [-6.7, -3.4, -1.1], "RPBE": [-10.2, -6.3, -3.6], "range": [4.0, 3.3, 2.9], "range_without_RPBE": [0.5, 0.4, 0.4]}}, "backward": {"rev-vdW-DF2_zero_point_change_to_the_top_eV": 0.0, "rev-vdW-DF2_prefactor_over_the_top_at_300_°C_per_s": "1.6e+12", "log10_rate_constant_per_s": {"rev-vdW-DF2": [9.9, 10.3, 10.6], "r²SCAN+rVV10": [9.2, 9.7, 10.1], "optB88-vdW": [9.8, 10.2, 10.5], "RPBE": [9.0, 9.6, 10.0], "range": [0.9, 0.7, 0.6], "range_without_RPBE": [0.7, 0.6, 0.5]}}}, "in_rev-vdW-DF2": {"apart": {"CH3C(O)O*": "O to 1 Cu (×2)", "CH3CO*": "C to 1 Cu; O to 1 Cu", "O*": "O to 3 Cu"}, "along_the_path": {"before": {"eV_against_the_top_on_the_structures_mesh": -1.86, "parting_C5–O6_Å": 1.27, "bonded": "O to 1 Cu (×2)"}, "top": {"eV_against_the_top_on_the_structures_mesh": 0.0, "parting_C5–O6_Å": 2.07, "bonded": "C to 1 Cu; O to 3 Cu; O to 1 Cu"}, "after": {"eV_against_the_top_on_the_structures_mesh": -0.27, "parting_C5–O6_Å": 3.56, "bonded": "C to 1 Cu; O to 3 Cu; O to 1 Cu"}}, "at_the_top": {"bonds_to_the_slab_Å": {"C5–Cu(s)": [1.99], "O6–Cu(s)": [1.91, 1.92, 2.0], "O7–Cu(s)": [2.13]}, "own_bonds_Å": {"C1–H2": 1.1, "C1–H3": 1.09, "C1–H4": 1.1, "C1–C5": 1.5, "C5–O7": 1.23}, "bader_charge_e": -1.03, "bader_charges_e": {"C1": 0.04, "H2": 0.04, "H3": 0.04, "H4": 0.05, "C5": 0.83, "O6": -0.93, "O7": -1.1}, "work_function_eV": {"clean": 5.02, "with_it": 4.65}, "d_band_centre_of_the_bonded_atoms_when_clean_eV": -2.44, "largest_move_of_a_slab_atom_Å": 0.18, "wavenumbers_cm-1": "193i 90 120 147 181 225 247 320 401 456 539 920 954 1035 1320 1393 1409 1543 2938 3006 3060", "structure_Å": "C1 0.00 0.00 3.13; H2 -0.89 0.59 3.40; H3 -0.31 -1.02 2.87; H4 0.70 -0.01 3.97; C5 0.64 0.68 1.96; O6 1.89 -0.80 1.22; O7 1.33 1.70 2.06; Cu(s) 0.39 -0.04 0.13; Cu(s) 1.76 -2.34 0.08; Cu(s) 3.17 -0.03 0.04; Cu(s) 1.82 2.22 0.05"}}, "run_times": ["a search for a fragment's poses with the learned potential PET-MAD (71 atoms): 434 s on 16 vCPUs (AMD EPYC).", "a search for a step's saddles with the learned potential PET-MAD (71 atoms): 986 s on 16 vCPUs (AMD EPYC).", "rev-vdW-DF2 search for a saddle and its ends in our DFT code, with the learned potential PET-MAD choosing the steps (71 atoms): 1,017 s on 16 vCPUs (Intel Xeon).", "rev-vdW-DF2 relaxation of a slab in our DFT code (64 atoms): 33 s on 16 vCPUs (AMD EPYC).", "rev-vdW-DF2 single point on a slab in our DFT code, with a search for lower electronic states, 3 runs (64 to 71 atoms): 22 to 346 s each on 16 vCPUs (AMD EPYC).", "r²SCAN+rVV10 single point on a slab in our DFT code, with a search for lower electronic states, 2 runs (64 to 71 atoms): 210 to 735 s each on 16 vCPUs (AMD EPYC, Intel Xeon).", "optB88-vdW single point on a slab in our DFT code, with a search for lower electronic states, 2 runs (64 to 71 atoms): 73 to 110 s each on 16 vCPUs (AMD EPYC, Intel Xeon).", "RPBE single point on a slab in our DFT code, with a search for lower electronic states, 2 runs (64 to 71 atoms): 50 to 88 s each on 16 vCPUs (AMD EPYC, Intel Xeon).", "searches for saddles and their ends with a learned potential, and not DFT (71 atoms): 25 s on one shared H100.", "rev-vdW-DF2 force constants of an adsorbate by finite differences in our DFT code, 2 runs (71 atoms): 740 to 806 s each on 16 vCPUs (Intel Xeon)."]}